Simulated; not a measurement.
{"formula": "AgCl", "space_group": "Fm-3m", "property": "relaxed structure and ground state", "method": {"name": "revPBE+D3", "program": "dft", "in_general": "The crystal is relaxed with density functional theory in a plane-wave PAW code, using revPBE+D3, with spin. That is revPBE, a GGA functional, with the D3(BJ) correction for dispersion forces. DFT starts from a learned potential's guess (PET-MAD or PET-OMat) where that lies near the starting structure, and from the starting structure too where the guess goes far. A few collinear magnetic orders are tried wherever a moment survives, and the relaxation keeps the starting symmetry unless such an order lowers it. All this is at 0 K, for perfectly ordered crystals, without zero-point energy, spin–orbit coupling or a Hubbard U."}, "structure": {"cell": {"a": 5.505}, "sites": [["Ag", "4a", 0, 0, 0], ["Cl", "4b", 0.5, 0.5, 0.5]], "relaxed_in": "revPBE+D3", "starting_structure": "a measured one from the Crystallography Open Database", "before_relaxation": {"space_group": "Fm-3m", "cell": {"a": 5.546}, "sites": [["Ag", "4a", 0, 0, 0], ["Cl", "4b", 0.5, 0.5, 0.5]]}}, "values": {"volume_Å3_per_atom": 20.85, "density_g_per_cm3": 5.71, "formation_energy_eV_per_atom": -0.465, "band_gap_eV": 1.04, "least_direct_gap_eV": 3.18, "magnetic_order": "none"}, "measured": ["Measured at an unlisted temperature: a = 5.546 Å (Hull and Keen, Physical Review B, 1999; COD 9011666). The relaxed volume is 2.2% smaller."], "notes_on_the_results": {"notes": ["Relaxed AgCl: space group Fm-3m, 2 atoms in the primitive cell, 20.85 Å³ per atom, 5.71 g/cm³", "Neighbours: Ag has 6 Cl at 2.75 Å [AgCl₆ octahedron]. Cl has 6 Ag at 2.75 Å. The shortest Ag–Ag distance is 3.89 Å.", "Formation energy: −0.465 eV per atom, from fcc Ag (space group Fm-3m) and Cl₂ molecules.", "Magnetism: no moments. No lower state came from starting with parallel or opposed spins.", "Band gap (revPBE+D3): 1.04 eV, indirect, from L to Γ. The least direct gap is 3.18 eV, at a point near k = (0.1, 0.1, 0). Here k is in the reciprocal axes of the conventional cell."]}, "run_times": {"this_calculation": ["revPBE+D3 single point, 5 runs: from 1 s (4 atoms, 64 k-points, spin-polarised, light settings) to 3 s (2 atoms, 6×6×6 k-mesh, spin-polarised) on 4 vCPUs, summing to 8 s.", "revPBE+D3 relaxation (2 atoms, 6×6×6 k-mesh, 4 steps): 5 s on 4 vCPUs (Intel Xeon).", "revPBE+D3 single point with band energies, 6 runs (2 atoms, 6×6×6 k-mesh): from 1 s (bands at 19 k-points) to 7 s (bands at 15 k-points) on 4 vCPUs (Intel Xeon), summing to 17 s.", "s-dftd3, D3 dispersion energies at several volumes (2 atoms): 1 s on 4 vCPUs (AMD EPYC).", "Together these used 2.1 vCPU-minutes."]}}